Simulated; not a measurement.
{"formula": "AsF3", "space_group": "Pna2_1", "property": "electric field gradients and quadrupole couplings", "method": {"name": "r²SCAN+rVV10", "program": "dft", "known_error": "In our tests on 74 crystals, 83 quadrupole couplings of various elements lay typically 10% from the measured ones, and within 25% four times in five, though small ones can be far off."}, "notes": ["The gradients are for atoms at rest. Vzz is the tensor's principal value of largest size. A coupling is the size of eQVzz/h, for the isotope's tabulated quadrupole moment Q (Stone, IAEA, INDC(NDS)-0833, 2021). A site's number counts its element's sites in the structure's order.", "The remaining notes are on the crystal's structure and ground state.", "In a crystal of molecules, the gap in r²SCAN+rVV10 was typically 35 to 45% narrower than by G₀W₀ in our tests."], "structure": {"cell": {"a": 6.732, "b": 5.005, "c": 7.13}, "sites": [["As", "4a", 0.2067, 0.0428, 0], ["F", "4a", 0.0605, 0.4093, 0.4472], ["F", "4a", 0.1882, 0.8223, 0.6103], ["F", "4a", 0.1881, 0.8727, 0.2136]], "relaxed_in": "r²SCAN+rVV10", "starting_structure": "a calculated one from the Materials Project"}, "values": {"sites": {"As": {"Vzz_1e21_V_per_m2": -27.5, "asymmetry": 0.05, "Vzz_axis": "at 56° to its shortest bond (to F)", "isotope": "75As", "quadrupole_coupling_size_MHz": 206, "highest_NQR_line_MHz": 103}, "F1": {"Vzz_1e21_V_per_m2": 15.9, "asymmetry": 0.15}, "F2": {"Vzz_1e21_V_per_m2": 15.6, "asymmetry": 0.13}, "F3": {"Vzz_1e21_V_per_m2": 16.2, "asymmetry": 0.1}}}, "ground_state": {"method": "r²SCAN+rVV10", "program": "dft", "energy_above_hull_meV_per_atom": 0, "magnetic_order": "none"}, "notes_on_the_results": {"notes": ["Among the atoms of As, Vzz lies along 4 different directions.", "By Löwdin's projections, As's p orbital along the axis of Vzz holds 0.79 electrons, and the two across it 0.46 each on average. These counts move charge from anions to cations, so they compare only between sites with like neighbours, and to about 0.03 electron. In our tests such counts followed large changes of a gradient, but not always those of about 10%."]}, "run_times": {"this_property": ["r²SCAN+rVV10 single point with electric field gradients (16 atoms, 160 k-points): 24 s on 4 vCPUs (AMD EPYC).", "r²SCAN+rVV10 single point (16 atoms, 160 k-points): 39 s on 4 vCPUs (AMD EPYC).", "Together these used 4.2 vCPU-minutes."]}}